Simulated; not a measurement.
{"material": "amorphous SiO₂/largely crystalline HfO₂ with an oxide layer of 50% Al and 50% W", "family": "dipole layers between amorphous silica and largely crystalline hafnia", "design": {"dopant": "Al", "codopant": "W", "share": 50}, "added_cations_1e14_per_cm2": {"Al": 3.63, "W": 3.63}, "method": "Learned potentials made this structure. NEP89 quenched the two films, and PET-MAD relaxed them, and then, with every mass set to 25 u, melted the middle of the stack at 5000 K, held it at 3200 K for 4.5 ps, cooled it to 1400 K in 9 ps and then to 100 K, and relaxed it. r²SCAN at 500 eV (PAW, Γ point, dipole correction) then relaxed it for up to 12 steps, towards 0.12 eV/Å. Atoms tagged 0 stayed where the potentials put them, and those tagged 2 moved as one body. The undoped stacks' and crystalline oxides' values were calculated beforehand in the DFT code, with the same PAW files. A threshold shift is the vacuum step of a blank, which is the same stack with a layer of HfO₂, less this stack's.", "check_against_measurements": "This method missed its check: for six elements, differences between mean shifts were 0.32 V off, where 0.25 was allowed and predicting no change gives 0.44. That supports a large change's direction, and not its size. The other quantities are unchecked. Measured with Al alone, in other stacks: +40 mV for each 10¹⁴/cm² (Suarez-Segovia et al., IEEE Electron Device Letters), and +0.12 V for 0.56 nm of its oxide (Zheng et al., IEEE Transactions on Electron Devices, 2022). No measured shift was compared for W.", "limits": "There is no silicon channel, gate metal or fixed charge, and the layer was put at the interface by hand. The potentials have no explicit long-range electrostatics. PET-MAD's energies favour large dipoles more than r²SCAN's do, so it probably exaggerates differences between layers. The slab's free faces can set its gap. The melt's height is fixed by an assumed volume for each oxide, which the added thickness mostly repeats.", "note": "This is one small glass. Its step scatters from glass to glass by 0.6 to 1.2 V, depending on the layer, so only the mean of many is a prediction. A state's shares are as the DFT code divides it among the atoms, and another division would give other shares.", "zero_of_the_shifts": "The blank only adds HfO₂ to HfO₂, which should shift nothing, yet its vacuum step lies 0.26 ± 0.05 V from that of the stack with no layer, for an unknown cause. So the zero of these shifts is unsure by about that much, and those from the blank were mostly more negative than the measured ones.", "threshold_shift_of_all_cells_V": {"mean": 0.095, "standard_error": 0.073, "cells": 124, "mean_from_the_stack_with_no_layer": 0.362}, "r2SCAN": {"vacuum_step_hafnia_less_silica_eV": -2.123, "slab_gap_eV": 2.598, "highest_filled_state_shares": {"Si": 0.01, "O": 0.94, "Hf": 0.01, "Al": 0.04, "W": 0.0}, "lowest_empty_state_shares": {"Si": 0.0, "O": 0.39, "Hf": 0.06, "Al": 0.0, "W": 0.56}, "threshold_shift_V": 0.291, "largest_force_left_eV_per_angstrom": 0.103, "dopants": {"Al": {"effective_coordination_number": 3.79, "oxygen_bond_angstrom": 1.761, "share_of_its_oxygens_on_Si": 0.64, "share_of_its_oxygens_on_Hf": 0.14}, "W": {"effective_coordination_number": 4.79, "oxygen_bond_angstrom": 1.853, "share_of_its_oxygens_on_Si": 0.26, "share_of_its_oxygens_on_Hf": 0.53}}, "Si_O_Si_bridges": 41, "oxygens_on_one_Si": 14, "O_O_bonds": 0}, "structure_from_the_learned_potentials": {"cell_angstrom": [10.5, 10.5, 30.0], "elements": "Si O O O O Si O Si O O O O O O O O Si O O O O Si Si O Si Si Si Si O O O O O O O O O Si O O O Si Si O O O Si O Si Si Si Si O O Si O O O O O O O Si Si O O Si Si O Si O O Hf O O O Hf O O Hf O Hf Hf Hf O O O Hf Hf Hf O O O O O O O O O O O Hf O Hf Hf O O O Hf Hf O Hf O Hf O O O O O Hf Hf O O O O O Hf O O O O Hf Hf O Hf O O O O O O O Hf Hf O O Al O O O W O O O O O O Al O O Al W O O W O O O Al W", "tags": "11111001100110100000000001110111011111111100100110011011011010110000000121211111112121121212121212212222112111111121222221222111221221112222122211111111111111111111111111", "positions_angstrom": [[4.336, 2.143, 16.12], [5.306, 3.569, 10.226], [5.732, 8.136, 12.753], [3.028, 7.321, 11.818], [4.022, 10.291, 10.644], [8.188, 0.898, 7.009], [1.486, 5.811, 5.36], [2.778, 0.666, 11.205], [9.199, 6.219, 11.06], [5.612, 6.841, 7.356], [10.018, 4.666, 8.619], [7.96, 3.27, 9.863], [9.475, 4.847, 13.429], [2.063, 1.444, 7.98], [8.921, 8.956, 10.392], [3.98, 1.221, 6.031], [5.26, 0.381, 6.602], [0.76, 6.857, 7.675], [5.217, 0.581, 8.203], [10.128, 4.132, 6.113], [8.543, 2.496, 7.336], [6.962, 6.324, 8.155], [1.515, 7.2, 6.269], [6.756, 0.891, 6.197], [4.861, 9.972, 9.311], [1.634, 6.754, 11.37], [9.223, 2.396, 10.504], [7.087, 8.694, 13.376], [9.312, 0.175, 6.035], [1.309, 0.166, 15.145], [7.004, 4.523, 12.028], [0.994, 5.468, 12.356], [3.102, 7.544, 6.483], [0.491, 7.903, 11.587], [3.245, 2.213, 11.022], [5.868, 1.704, 16.244], [6.292, 9.445, 9.91], [9.872, 5.005, 11.868], [1.58, 0.131, 10.262], [10.207, 1.633, 9.422], [6.652, 5.6, 9.558], [4.734, 2.682, 11.465], [1.259, 4.335, 6.073], [4.125, 8.691, 8.618], [1.534, 5.944, 9.946], [7.865, 5.227, 7.29], [2.407, 1.551, 6.35], [5.893, 5.171, 14.554], [6.167, 4.08, 13.406], [0.943, 5.465, 8.496], [9.067, 4.085, 7.368], [7.748, 9.154, 9.294], [5.793, 1.526, 11.772], [0.387, 9.993, 7.899], [9.368, 7.833, 11.453], [8.469, 8.063, 12.76], [1.448, 0.438, 5.654], [8.636, 1.478, 11.666], [2.289, 0.55, 12.715], [7.754, 7.709, 8.588], [10.127, 3.604, 11.168], [8.077, 10.421, 8.354], [6.761, 4.241, 10.415], [2.673, 0.191, 14.27], [0.643, 8.482, 5.716], [5.111, 9.277, 6.278], [0.287, 9.986, 6.276], [4.492, 8.036, 7.161], [2.027, 2.975, 5.616], [0.948, 0.635, 8.9], [1.867, 4.512, 7.576], [0.634, 2.806, 14.366], [8.526, 9.621, 23.102], [6.123, 6.119, 20.818], [4.646, 9.614, 24.588], [3.498, 2.386, 20.658], [10.25, 0.886, 20.509], [8.917, 0.849, 19.03], [7.992, 6.362, 17.187], [10.314, 4.415, 20.564], [8.875, 9.664, 20.977], [4.997, 7.799, 20.508], [0.692, 0.86, 24.198], [2.272, 2.684, 18.891], [7.411, 0.872, 22.818], [8.878, 6.1, 21.0], [8.794, 2.646, 20.927], [5.943, 0.867, 24.212], [7.598, 6.116, 19.378], [3.283, 6.105, 23.107], [1.192, 8.187, 18.851], [1.837, 9.607, 24.626], [3.574, 6.127, 20.902], [4.646, 6.109, 24.589], [0.817, 2.665, 20.509], [1.838, 6.105, 24.626], [7.365, 9.32, 17.216], [7.091, 6.121, 24.64], [1.841, 2.606, 24.625], [3.551, 7.906, 19.08], [4.696, 4.365, 22.624], [0.694, 7.858, 24.203], [4.692, 0.862, 22.626], [0.693, 4.358, 24.202], [9.913, 3.915, 17.282], [6.085, 9.548, 20.683], [4.649, 2.617, 24.581], [8.091, 3.034, 17.151], [7.524, 2.59, 19.245], [10.248, 7.905, 20.518], [0.941, 9.607, 20.887], [4.953, 0.832, 20.432], [3.825, 6.796, 14.335], [4.976, 4.342, 20.483], [9.939, 0.872, 22.615], [3.529, 4.398, 19.064], [9.943, 7.866, 22.619], [4.696, 7.857, 22.63], [9.896, 9.621, 24.573], [5.942, 4.367, 24.214], [8.529, 6.121, 23.107], [2.958, 5.981, 16.956], [7.414, 7.869, 22.822], [7.092, 2.618, 24.634], [7.088, 9.619, 24.631], [8.972, 1.306, 15.324], [2.452, 6.133, 19.057], [6.447, 4.395, 19.031], [2.165, 0.857, 22.81], [9.897, 6.116, 24.58], [6.04, 2.597, 20.748], [8.527, 2.622, 23.103], [3.282, 9.608, 23.109], [3.488, 9.538, 21.042], [7.601, 9.683, 19.265], [0.907, 6.162, 20.483], [9.94, 4.369, 22.618], [2.169, 7.856, 22.817], [7.413, 4.374, 22.823], [2.165, 4.357, 22.812], [6.34, 7.703, 18.827], [9.899, 2.617, 24.575], [5.944, 7.865, 24.216], [3.281, 2.609, 23.104], [9.0, 4.455, 19.04], [2.428, 4.845, 14.597], [0.161, 1.379, 15.548], [1.018, 4.427, 18.618], [1.4, 0.641, 19.079], [7.033, 2.732, 13.968], [2.346, 9.548, 19.495], [3.488, 9.331, 14.119], [5.278, 6.852, 16.554], [0.51, 2.337, 17.065], [8.844, 7.903, 19.154], [3.796, 10.474, 18.87], [7.187, 7.987, 14.929], [7.24, 1.292, 12.702], [3.439, 2.055, 17.472], [3.598, 1.396, 14.892], [7.48, 2.098, 15.694], [0.724, 4.547, 14.25], [4.297, 3.793, 15.924], [6.412, 0.902, 18.989], [6.902, 7.665, 16.666], [4.705, 3.622, 12.811], [7.184, 10.273, 13.518], [0.035, 5.134, 15.805], [4.031, 8.044, 13.09], [4.123, 5.607, 15.6]]}, "structure_after_r2SCAN": {"cell_angstrom": [10.5, 10.5, 30.0], "elements": "Si O O O O Si O Si O O O O O O O O Si O O O O Si Si O Si Si Si Si O O O O O O O O O Si O O O Si Si O O O Si O Si Si Si Si O O Si O O O O O O O Si Si O O Si Si O Si O O Hf O O O Hf O O Hf O Hf Hf Hf O O O Hf Hf Hf O O O O O O O O O O O Hf O Hf Hf O O O Hf Hf O Hf O Hf O O O O O Hf Hf O O O O O Hf O O O O Hf Hf O Hf O O O O O O O Hf Hf O O Al O O O W O O O O O O Al O O Al W O O W O O O Al W", "tags": "11111001100110100000000001110111011111111100100110011011011010110000000121211111112121121212121212212222112111111121222221222111221221112222122211111111111111111111111111", "positions_angstrom": [[4.613, 1.769, 15.98], [5.335, 3.526, 10.34], [5.947, 7.936, 12.617], [3.157, 7.132, 11.774], [4.021, 10.276, 10.628], [8.188, 0.898, 7.009], [1.486, 5.811, 5.36], [2.794, 0.608, 11.245], [9.276, 6.153, 11.088], [5.612, 6.841, 7.356], [10.018, 4.666, 8.619], [7.972, 3.222, 9.844], [9.618, 4.677, 13.465], [2.063, 1.444, 7.98], [8.948, 8.899, 10.388], [3.98, 1.221, 6.031], [5.26, 0.381, 6.602], [0.76, 6.857, 7.675], [5.217, 0.581, 8.203], [10.128, 4.132, 6.113], [8.543, 2.496, 7.336], [6.962, 6.324, 8.155], [1.515, 7.2, 6.269], [6.756, 0.891, 6.197], [4.861, 9.972, 9.311], [1.73, 6.644, 11.344], [9.237, 2.346, 10.464], [7.245, 8.512, 13.341], [9.312, 0.175, 6.035], [1.593, -0.163, 15.164], [7.161, 4.425, 12.039], [1.067, 5.387, 12.337], [3.102, 7.544, 6.483], [0.616, 7.833, 11.502], [3.283, 2.163, 11.238], [6.148, 1.356, 16.111], [6.302, 9.446, 9.909], [9.937, 4.929, 11.892], [1.568, 0.188, 10.288], [10.21, 1.64, 9.354], [6.669, 5.559, 9.559], [4.816, 2.59, 11.566], [1.259, 4.335, 6.073], [4.125, 8.691, 8.618], [1.596, 5.863, 9.923], [7.865, 5.227, 7.29], [2.407, 1.551, 6.35], [6.246, 4.884, 14.678], [6.439, 3.878, 13.438], [0.943, 5.465, 8.496], [9.067, 4.085, 7.368], [7.762, 9.15, 9.298], [5.854, 1.397, 11.771], [0.387, 9.993, 7.899], [9.49, 7.778, 11.412], [8.693, 8.008, 12.782], [1.448, 0.438, 5.654], [8.686, 1.333, 11.562], [2.357, 0.258, 12.729], [7.754, 7.709, 8.588], [10.143, 3.529, 11.169], [8.077, 10.421, 8.354], [6.8, 4.203, 10.425], [2.894, -0.141, 14.214], [0.643, 8.482, 5.716], [5.111, 9.277, 6.278], [0.287, 9.986, 6.276], [4.492, 8.036, 7.161], [2.027, 2.975, 5.616], [0.948, 0.635, 8.9], [1.867, 4.512, 7.576], [0.787, 2.57, 14.337], [8.851, 9.094, 22.952], [6.426, 5.6, 20.679], [4.97, 9.087, 24.438], [3.808, 1.885, 20.511], [10.552, 0.386, 20.354], [9.219, 0.334, 18.883], [8.201, 5.871, 17.011], [10.616, 3.929, 20.423], [9.2, 9.144, 20.826], [5.303, 7.285, 20.362], [1.016, 0.333, 24.049], [2.514, 2.218, 18.691], [7.736, 0.345, 22.669], [9.177, 5.588, 20.855], [9.106, 2.124, 20.777], [6.268, 0.34, 24.062], [7.875, 5.607, 19.23], [3.608, 5.578, 22.958], [1.478, 7.67, 18.728], [2.161, 9.08, 24.476], [3.891, 5.609, 20.756], [4.97, 5.582, 24.44], [1.112, 2.17, 20.328], [2.162, 5.578, 24.477], [7.626, 8.833, 17.117], [7.415, 5.594, 24.49], [2.165, 2.079, 24.476], [3.843, 7.41, 18.956], [5.02, 3.838, 22.475], [1.018, 7.331, 24.053], [5.016, 0.335, 22.477], [1.017, 3.831, 24.052], [10.181, 3.525, 17.158], [6.386, 9.04, 20.539], [4.973, 2.09, 24.432], [8.386, 2.599, 17.04], [7.816, 2.078, 19.098], [10.545, 7.396, 20.368], [1.268, 9.1, 20.76], [5.248, 0.335, 20.28], [4.187, 6.418, 14.172], [5.252, 3.817, 20.32], [10.263, 0.345, 22.465], [3.784, 3.897, 18.916], [10.268, 7.339, 22.47], [5.02, 7.33, 22.48], [10.22, 9.094, 24.423], [6.267, 3.84, 24.064], [8.853, 5.594, 22.958], [3.172, 5.585, 16.83], [7.738, 7.342, 22.672], [7.416, 2.092, 24.484], [7.413, 9.092, 24.482], [9.247, 0.948, 15.209], [2.728, 5.652, 18.924], [6.719, 3.88, 18.885], [2.489, 0.33, 22.661], [10.222, 5.589, 24.431], [6.348, 2.086, 20.607], [8.851, 2.095, 22.954], [3.606, 9.081, 22.959], [3.797, 9.051, 20.895], [7.897, 9.177, 19.132], [1.215, 5.666, 20.388], [10.265, 3.842, 22.469], [2.494, 7.329, 22.668], [7.738, 3.847, 22.674], [2.49, 3.83, 22.663], [6.622, 7.194, 18.701], [10.224, 2.09, 24.425], [6.269, 7.338, 24.067], [3.606, 2.082, 22.954], [9.279, 3.972, 18.917], [2.622, 4.577, 14.464], [0.422, 1.037, 15.463], [1.282, 4.0, 18.484], [1.68, 0.128, 18.923], [7.293, 2.497, 13.898], [2.639, 9.049, 19.35], [3.677, 8.987, 14.052], [5.429, 6.514, 16.513], [0.813, 1.95, 17.005], [9.135, 7.377, 19.012], [4.085, 9.96, 18.719], [7.308, 7.674, 14.822], [7.33, 1.084, 12.616], [3.75, 1.579, 17.337], [3.887, 1.053, 14.734], [7.754, 1.726, 15.562], [0.894, 4.315, 14.191], [4.502, 3.417, 15.793], [6.706, 0.397, 18.844], [7.11, 7.202, 16.543], [4.924, 3.488, 12.938], [7.261, 10.098, 13.508], [0.31, 4.876, 15.79], [4.258, 7.755, 12.995], [4.344, 5.236, 15.471]]}, "run_times": ["melt and quench of 2 cells with the learned potential PET-MAD, 64 runs (170 atoms): 2,884 to 5,459 s each on 4 vCPUs (AMD EPYC).", "r²SCAN relaxation, 127 runs (170 atoms): 126 to 1,342 s each on 16 vCPUs (AMD EPYC, Intel Xeon).", "HSE06 single point, 4 runs (170 atoms): 478 to 1,537 s each on 16 vCPUs (AMD EPYC, Intel Xeon)."]}